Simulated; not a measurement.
{"formula": "Mg4Pt2Au", "space_group": "R-3m", "property": "Mössbauer parameters", "of": {"nucleus": "197Au"}, "method": {"name": "r²SCAN", "program": "dft", "known_error": "Those of linear gold(I) were 11 to 38% too small, and those of square-planar gold(III) up to 1.9 mm/s off, most of all where the measured one is near zero."}, "notes": ["Spin–orbit coupling is left out, which can move the gradients at and beside Pt and Au. In our tests it moved some heavy elements' by next to nothing, and Bi's in Bi₂Se₃ by over half.", "The line was fitted to shifts from −1.47 to +2.45 mm/s, so one outside that range may be further off."], "structure": {"cell": {"a": 4.499, "c": 21.413}, "sites": [["Mg", "6c", 0, 0, 0.1302], ["Mg", "6c", 0, 0, 0.3844], ["Pt", "6c", 0, 0, 0.2544], ["Au", "3a", 0, 0, 0]], "relaxed_in": "r²SCAN", "starting_structure": "a calculated one from the Alexandria database"}, "values": {"sites": {"Au": {"isomer_shift_mm_per_s": null, "quadrupole_splitting_mm_per_s": 0.23, "Vzz_1e21_V_per_m2": 2.19, "asymmetry": 0, "Vzz_axis": "along c (towards a neighbouring Mg)"}}}, "ground_state": {"method": "r²SCAN", "program": "dft", "energy_above_hull_meV_per_atom": 29, "magnetic_order": "none"}, "notes_on_the_results": {"notes": ["The parameters are for atoms at rest. Velocities are for the γ ray of 77.3 keV. The splitting has the sign of eQVzz, for the ground level's tabulated quadrupole moment Q of +547 mb (Stone, IAEA, INDC(NDS)-0833, 2021).", "At Au the isomer shift comes out as +3.06 mm/s.", "At Au, a coarser mesh of k-points changes the quadrupole splitting by 0.01 mm/s.", "By Löwdin's projections in the DFT code, Au's d orbitals hold 9.81 electrons, and dxy + dx²−y² − (dxz + dyz)/2 − dz² is +0.01, with z along the axis of Vzz. These counts move charge from anions to cations, so they compare only between sites with like neighbours, and to about 0.03 electron. A positive imbalance makes Vzz more positive, but uneven p orbitals, which aren't counted, often outweigh it.", "The isomer shift is against a source in Pt, from the density at the nucleus by a straight line that is fitted to the measured shifts of 12 sites. It misses those by nearly a fifth of their range, so the shift isn't given as a value."]}, "run_times": {"this_property": ["r²SCAN single point with electric field gradients (7 atoms, 4,000 k-points): 83 s on 4 vCPUs (Intel Xeon).", "r²SCAN single point with electric field gradients on a coarser k-mesh as a check (7 atoms, 1,568 k-points): 32 s on 4 vCPUs (Intel Xeon).", "r²SCAN single point (7 atoms, 864 k-points): 16 s on 4 vCPUs (AMD EPYC).", "Together these used 8.7 vCPU-minutes."]}}